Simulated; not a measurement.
{"formula": "PdIn6Ge2", "space_group": "P-62m", "property": "optical response and colour of a metal", "method": {"name": "r²SCAN", "program": "dft", "known_error": "In our tests on 21 metals, its reflectance near 633 nm missed the measured one by 4 percentage points in the median, but by 19 to 28 in copper, TiN and AuAl₂, and in an earlier test by 38 in VN."}, "notes": ["The spectrum is that of independent particles, without local fields or spin–orbit coupling. The free electrons' damping isn't calculated, but taken as 0.1 eV. The transitions between bands are smeared by 0.1 eV, and their lifetimes, which would smooth peaks and dips, are left out.", "A reflectance is a flat surface's at normal incidence, and the colour is that of its mirror reflection in daylight. They and ε are means over polarisations. The film is free-standing and has that mean ε, and the sunlight is AM1.5G. The sphere is far smaller than the wavelength, and a value for a range is a mean over photon energy.", "The lowest plasmon is taken as the first energy at which ε₁ rises through zero with an ε₂ under 2, or under 5 if that zero is sharp. The strongest peak of energy loss can lie far higher. Over 8 eV ε₁ often grazes zero, so the plasmon can be many eV wide, and another zero could have counted. Its energy hasn't been tested against measurement."], "structure": {"cell": {"a": 7.469, "c": 4.221}, "sites": [["Pd", "1a", 0, 0, 0], ["In", "3f", 0.3864, 0, 0], ["In", "3g", 0.7454, 0, 0.5], ["Ge", "2d", "1/3", "2/3", 0.5]], "relaxed_in": "r²SCAN", "starting_structure": "a calculated one from the Open Quantum Materials Database"}, "values": {"unscreened_plasma_energy_of_free_electrons_eV": 5.88, "least_unscreened_plasma_energy_over_polarisations_eV": 5.71, "polarisation_of_plasmon_and_onset": "none, as they are those of the mean ε", "lowest_plasmon_eV": 12.42, "interband_onset_eV": null, "reflectance_percent": {"450 nm": 78, "550 nm": 78, "633 nm": 77, "650 nm": 77}, "permittivity_at_633_nm": {"ε1": -27, "ε2": 30}, "interband_ε2": {"0.5 eV": 108, "0.75 eV": 118, "1 eV": 86, "1.25 eV": 63, "1.5 eV": 49, "2 eV": 28, "3 eV": 11, "5 eV": 3.4}, "plasmonic_quality_−ε1/ε2_at_633_nm": 0.9, "colour_CIELAB": {"L*": 91, "a*": -1, "b*": 0, "C*": 1}, "sunlight_absorbed_by_an_opaque_piece_percent": 21, "daylight_through_a_10_nm_film_percent": 12, "width_of_hyperbolic_range_eV": 0.0, "absorption_of_a_small_sphere_in_water_um2_per_um3": {"400 to 700 nm": 7.8, "700 to 1350 nm": 1.9}, "mean_interband_ε2_from_800_to_2500_nm": 85}, "ground_state": {"method": "r²SCAN", "program": "dft", "energy_above_hull_meV_per_atom": 104, "magnetic_order": "none"}, "notes_on_the_results": {"notes": ["The free electrons' plasma energy is 5.88 eV (5.7 across c and 6.2 along c). With the transitions between bands, the lowest plasmon lies at 12.42 eV, where the mean ε₁ rises through zero and ε₂, with the free electrons' part, is 0.32.", "The mean ε₂ of the transitions between bands is already over 1 at 0.3 eV, the lowest energy that is looked at, so no onset is given. A clear window, in which it stays under 1 just above the plasmon, is looked for only where the plasmon lies under 5 eV.", "At 633 nm, depending on the polarisation, it reflects 79% across c and 73% along c, a contrast of 7 points by the unrounded values.", "The absorption of a small sphere of it in water has no strong, clear peak between 0.5 and 5 eV, but rises to 97 μm² per μm³ by 5 eV. The sphere's plasmon needs ε₁ near −3.5 and a small ε₂."]}, "run_times": {"this_property": ["r²SCAN single point with independent-particle optics (9 atoms, 360 k-points, 127 bands, k·p interpolation between the k-points): 2.5 min on 4 vCPUs (Intel Xeon)."]}}